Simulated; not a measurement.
{"subject": "Diffusion of one Na adatom on Pt(100)", "series": ["Adatoms on Pt(100), in which the adatom changes", "Na adatoms on metals' fcc (100) faces, in which the substrate's metal changes"], "substrate": "The cell has Pt₈₀ and one adatom, in 11.10 × 11.10 Å at 90°, and is 23.4 Å high. It was cut from the fcc crystal (a = 3.926 Å in r²SCAN+rVV10), with close-packed rows along x, and its lowest 32 atoms are held. The clean slab was relaxed in each semilocal method, also from one random shake, which found nothing lower by over 0.02 eV. No other reconstruction was tried, whatever the real face does.", "method": {"r²SCAN+rVV10": "Plane-wave PAW in the DFT code, with a cutoff of 570 eV (the middle of a smooth one), 3 × 3 k-points centred on Γ, Gaussian smearing of 0.15 eV extrapolated to zero, and a dipole correction. Sites and saddles were run without spin, unless a test of each found a lower magnetic state. Each site and saddle is converged to 0.03 eV/Å on DFT's own forces, and each saddle's DFT curvature along its path is negative or nearly zero, unless a doubt says otherwise. Forces had an SCF tolerance of 1e-6 eV an atom, which is looser than the default. Each energy had the default, and the program's search for lower electronic states.", "PBEsol": "Converged in the same way at its own lattice constant (-0.2%), with a cutoff of 420 eV. Its points began at r²SCAN+rVV10's, and it had no search of its own for other sites or paths.", "RPBE": "Converged in the same way at its own lattice constant (+1.7%), with a cutoff of 420 eV. Its points began at r²SCAN+rVV10's, and it had no search of its own for other sites or paths.", "search": "The learned potential PET-MAD-S v1.6.0, corrected to this case's 9 r²SCAN+rVV10 points, proposed the structures. From 5 unlike places it found 1 site and traced 1 path between sites, and 2 exchanges with one surface atom, of which DFT followed the lowest if it came within about 0.6 eV of the hops. Every energy here is DFT's, but which sites a saddle joins, and the stability of each point in other directions, rest on that corrected potential. An exchange that DFT didn't follow can still end far below the adatom's lowest site.", "left_out": "The energies have no zero-point or thermal part, and no spin–orbit coupling. The cell is neutral, and the surface has no defects but those named."}, "known_errors": ["Against 87 measured barriers on flat faces, mostly of metals, r²SCAN+rVV10's median error is 26% (0.08 eV), more often too high than too low, which misses our mark of 20%. Between cases that share an adatom or a substrate and differ by over 0.1 eV, it has the right order in 169 of 186 pairs, with a mean error of 47% of the mean difference. The measurements have errors too, and those of different laboratories sometimes differ severalfold. On the 67 that all three have, the median errors are 25% in r²SCAN+rVV10, 26% in PBEsol and 19% in RPBE.", "Against 26 measured adsorption energies of metal atoms, nearly all on metals, r²SCAN+rVV10's median error is 26% (0.53 eV; always guessing the measured median gives 15%), and it binds too strongly in 21. That misses our mark of 10%.", "A harder search from other starts, begun on another potential, was made for 24 random cases of this sort. It changed none of 31 barriers by over 0.03 eV, and 2 more had a value in only one of the searches. Rearranged structures are only met by chance, and it met one over 0.1 eV below the usual search's lowest in 1 of those cases. In one its lowest site was 1.6 eV (20%) higher.", "In 15 random cases on flat metals, two more layers with a finer k-mesh and more vacuum changed barriers by a mean of 0.01 eV (2% of their mean size) and at most 0.03 eV, and adsorption energies by a mean of 0.04 eV (1% or less of their mean size) and at most 0.14 eV. In 1 case the larger cell gave no barrier. In one more the two cells' lowest sites were unlike structures, 2.8 eV apart.", "In 11 random cases on flat metals, a wider cell changed barriers by a mean of 0.01 eV (3% of their mean size) and at most 0.07 eV, and adsorption energies by a mean of 0.04 eV (1% of their mean size) and at most 0.11 eV. In one more the two cells' lowest sites were unlike structures, 1.1 eV apart."], "meanings": "An adsorption energy is from the clean slab and the free atom, and is negative where the atom binds. A barrier for hopping is the highest saddle on the lowest route that was found from the adatom's lowest site to a copy of it, less that site's energy. A structure counts as rearranged, and not as a site, if an atom of the slab has left its place, or if the adatom lies over 2 Å below where it would touch the slab from above (by covalent radii).", "energies_eV": {"barrier for hopping, in the easiest direction": {"r²SCAN+rVV10": 0.173, "PBEsol": 0.168, "RPBE": 0.166}, "adsorption energy": {"r²SCAN+rVV10": -3.344, "PBEsol": -3.196, "RPBE": -2.764}}, "agreement_between_methods": ["The barrier for hopping spans 0.007 eV among these 3 methods, or 4% of their mean size.", "The adsorption energy spans 0.580 eV among these 3 methods, or 19% of their mean size.", "They agree on the sign of each energy that more than one of them gives."], "rates_per_second": {"about": "At 25, 100, 250 and 400 °C, for crossing one copy of that saddle from the site that its barrier counts from, by transition-state theory with no tunnelling or recrossing. Every method takes r²SCAN+rVV10's prefactors, which treat the adatom alone, on a held slab, as a quantum harmonic oscillator. The prefactors haven't been checked against measurements, and an error of 0.1 eV in a barrier changes a rate 49-fold at 25 °C and 5.6-fold at 400 °C.", "hopping, in the easiest direction": {"prefactor": "2.5e12, 2.5e12, 2.5e12, 2.5e12 (from vibrations of 2.6, 2.6 and 5.5 THz at the site, and 2.6 and 5.9 THz across the saddle)", "note": "The barrier is under 3 kT from 400 °C in r²SCAN+rVV10, PBEsol and RPBE. The motion is then no longer by separate hops, and the rate is only a scale.", "r²SCAN+rVV10": "3.0e9, 1.2e10, 5.4e10, 1.3e11", "PBEsol": "3.6e9, 1.3e10, 6.0e10, 1.4e11", "RPBE": "3.9e9, 1.4e10, 6.3e10, 1.4e11", "fastest_over_slowest": "1.3, 1.2, 1.2, 1.1"}}, "routes_in_r²SCAN+rVV10": {"barrier for hopping, in the easiest direction": "Routes of this height span the whole plane. On the corrected potential one of them has 1 move, of 2.8 Å, and advances by (-2.8, 0.0) Å."}, "sites_and_saddles_in_r²SCAN+rVV10": {"lowest site": {"place": "a fourfold hollow", "nearest_neighbours_A": "4 Pt at 3.00", "height_over_the_clean_slab's_outermost_atom_A": 2.28, "most_displaced_atom_of_the_slab": "Pt, by 0.01 Å", "adatom's_Bader_charge_e": 0.87, "adatom's_Hirshfeld_moment_muB": 0.0, "change_in_the_work_function_eV": -1.16, "atoms_around_the_adatom_A": "Na 0.00 0.00 0.00; Pt -1.39 -1.39 -2.27; Pt 1.39 -1.39 -2.27; Pt -1.39 1.39 -2.27; Pt 1.39 1.39 -2.27; Pt 0.00 0.00 -4.19"}, "saddle of the hop": {"energy_over_the_lowest_site_eV": 0.173, "place": "a bridge", "nearest_neighbours_A": "2 Pt at 2.84", "height_over_the_clean_slab's_outermost_atom_A": 2.45, "most_displaced_atom_of_the_slab": "Pt, by 0.03 Å", "adatom's_Bader_charge_e": 0.88, "adatom's_Hirshfeld_moment_muB": 0.0, "change_in_the_work_function_eV": -1.34, "adatom's_rough_share_of_the_motion_along_the_path": 0.99, "atoms_around_the_adatom_A": "Na 0.00 0.00 0.00; Pt 0.00 1.40 -2.47; Pt 0.00 -1.40 -2.47; Pt 2.76 1.38 -2.43; Pt 2.76 -1.39 -2.43; Pt -2.77 1.38 -2.43; Pt -2.77 -1.39 -2.43"}}, "clean_surface": {"work_function_eV": {"r²SCAN+rVV10": 5.83, "PBEsol": 5.8, "RPBE": 5.51}, "top_layer's_d_band_centre_from_the_Fermi_level_eV": {"r²SCAN+rVV10": {"Pt": -2.22}}}, "free_atom": {"moment_muB": {"r²SCAN+rVV10": 1.0, "PBEsol": 1.0, "RPBE": 1.0}}, "run_times": ["r²SCAN+rVV10 relaxation of a bulk metal in the DFT code (1 atoms): 10 s on 8 vCPUs (AMD EPYC).", "r²SCAN+rVV10 relaxation of a clean slab (80 atoms): 942 s on 16 vCPUs (AMD EPYC).", "search for sites and paths on the learned potential PET-MAD-S v1.6.0 (81 atoms): 186 s on 8 vCPUs (AMD EPYC).", "r²SCAN+rVV10 single points that steer the search in the DFT code, 2 runs (81 atoms): 12 to 22 s each on one H100.", "search for sites and paths on the learned potential PET-MAD-S v1.6.0, corrected to the DFT points so far, 2 runs (81 atoms): 201 to 456 s each on 8 vCPUs (AMD EPYC, Intel Xeon).", "r²SCAN+rVV10 points that settle a minimum, and its search for lower states, in the DFT code (81 atoms): 104 s on one H100.", "r²SCAN+rVV10 points that settle a saddle, and its search for lower states, in the DFT code (81 atoms): 61 s on one H100.", "r²SCAN+rVV10 single point of a clean slab, with the search for lower states, in the DFT code (80 atoms): 872 s on 16 vCPUs (AMD EPYC).", "r²SCAN+rVV10 states of a free atom in the DFT code (1 atoms): 80 s on 8 vCPUs (Intel Xeon).", "r²SCAN+rVV10 single points for the adatom's vibrations in the DFT code, 2 runs (81 atoms): 28 to 30 s each on one H100.", "PBEsol relaxation of a bulk metal in the DFT code (1 atoms): 7 s on 8 vCPUs (AMD EPYC).", "PBEsol relaxation of a clean slab, 2 runs (80 atoms): 21 to 359 s each on 16 vCPUs (AMD EPYC).", "PBEsol single point of a clean slab, with the search for lower states, in the DFT code (80 atoms): 288 s on 16 vCPUs (AMD EPYC).", "PBEsol states of a free atom in the DFT code (1 atoms): 9 s on 8 vCPUs (AMD EPYC).", "PBEsol points that settle a minimum, and its search for lower states, in the DFT code (81 atoms): 29 s on one H100.", "PBEsol points that settle a saddle, and its search for lower states, in the DFT code (81 atoms): 33 s on one H100.", "RPBE relaxation of a bulk metal in the DFT code (1 atoms): 8 s on 8 vCPUs (AMD EPYC).", "RPBE relaxation of a clean slab, 2 runs (80 atoms): 20 to 306 s each on 16 vCPUs (AMD EPYC).", "RPBE single point of a clean slab, with the search for lower states, in the DFT code (80 atoms): 298 s on 16 vCPUs (AMD EPYC).", "RPBE states of a free atom in the DFT code (1 atoms): 10 s on 8 vCPUs (AMD EPYC).", "RPBE points that settle a minimum, and its search for lower states, in the DFT code (81 atoms): 28 s on one H100.", "RPBE points that settle a saddle, and its search for lower states, in the DFT code (81 atoms): 32 s on one H100."]}